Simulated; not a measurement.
{"formula": "YMnGeO5", "space_group": "P-1", "property": "orbital make-up of the electronic states", "method": {"name": "r²SCAN+U (U = 1.7 eV on Mn), with Löwdin's projections of the states", "program": "our DFT code", "known_error": "In our tests on eleven compounds of Cr to Ni, VASP's U, which acts on other orbitals than our DFT code's, gave the d states 1 to 9 points more of the valence edge, in one made the lowest empty state another band's, and moved the d states' centre up by up to 0.4 eV and the anion's p down by up to 0.6 in the five where those were compared, while another choice of orbitals often changes a share by 10 to 60% of itself."}, "notes": ["Our DFT code projects the states on free atoms' orbitals, made orthogonal by Löwdin's method, and our own script averages over energy, so counts and shares are approximate.", "A shell's centre is the mean energy of the middle 80% of its filled states, over all its element's atoms, and its marks are the means around their 10% and 90% points. Its count includes its share of the bonds, so a formally empty shell has one too.", "What a shell has below the lowest energy that is counted, as in the 2s bands of N, O and F, is left out, so its count can be short.", "Energies are from the valence-band top, and states are counted down to −12 eV, or −17 for Ge 4s. A shell may have gaps between its marks, so its centre is a mean and needn't be a level. Weight in a distant band can pull a mark far out, and the centre too.", "The U lowers the filled states of the shell that it acts on and raises the empty ones, so these figures depend on its size.", "The shares of the highest filled and the lowest empty state are means over any states that are degenerate with them. Those within 0.3 eV can differ, since a flatter band nearby can outweigh that state.", "The rest of the states lies in shells that aren't named, such as most elements' outer s, or in no orbital, as between the atoms. Most metals' empty p shells aren't projected on, so their neighbours' counts and shares take in part of that weight.", "The d shell of Y is wide enough to take in part of the neighbours' states, so its weight in the filled states can be too high.", "The remaining notes are on the crystal's structure and ground state.", "In our tests on oxides, the gap in r²SCAN with a U missed measured ones by 0.5 eV on average, and was about as often too wide as too narrow.", "r²SCAN+U can choose the wrong magnetic order, or give one to a crystal that really has none."], "caution": "The crystal's structure or ground state is in some doubt; see the notes after the results.", "structure": {"cell": {"a": 5.502, "b": 5.709, "c": 6.867, "alpha": 107.1, "beta": 98.29, "gamma": 108.1}, "sites": [["Y", "2i", 0.3531, 0.6999, 0.2247], ["Mn", "1a", 0, 0, 0], ["Mn", "1b", 0, 0, 0.5], ["Ge", "2i", 0.3068, 0.6609, 0.7383], ["O", "2i", 0.0368, 0.6534, 0.8512], ["O", "2i", 0.0867, 0.9225, 0.2401], ["O", "2i", 0.2892, 0.3457, 0.5925], ["O", "2i", 0.3269, 0.8603, 0.5877], ["O", "2i", 0.4271, 0.2507, 0.0419]], "relaxed_in": "r²SCAN+U (U = 1.7 eV on Mn)", "starting_structure": "a calculated one from the Open Quantum Materials Database"}, "values": {"filled_shells": {"Y 4d": {"electrons_per_atom": 1.1, "centre_eV": -3.8, "lower_mark_eV": -6.1, "upper_mark_eV": -1.9}, "Mn 3d": {"electrons_per_atom": 4.9, "centre_eV": -3.46, "lower_mark_eV": -5.6, "upper_mark_eV": -0.8}, "Ge 4s": {"electrons_per_atom": 0.5, "centre_eV": -7.92, "lower_mark_eV": -8.2, "upper_mark_eV": -6.0}, "Ge 4p": {"electrons_per_atom": 1.0, "centre_eV": -5.07, "lower_mark_eV": -5.9, "upper_mark_eV": -3.1}, "O 2p": {"electrons_per_atom": 5.0, "centre_eV": -3.34, "lower_mark_eV": -6.0, "upper_mark_eV": -1.4}}, "shares_within_0.3_eV_of_the_valence_band_top_percent": {"O 2p": 58, "Mn 3d": 36, "Y 4d": 1, "the rest": 4}, "shares_within_0.3_eV_of_the_conduction_band_bottom_percent": {"Mn 3d": 56, "O 2p": 31, "Y 4d": 3, "Ge 4p": 1, "Ge 4s": 1, "the rest": 9}, "shares_of_the_highest_filled_state_percent": {"O 2p": 56, "Mn 3d": 38, "Y 4d": 1, "the rest": 4}, "shares_of_the_lowest_empty_state_percent": {"Mn 3d": 59, "O 2p": 28, "Y 4d": 3, "Ge 4p": 1, "the rest": 9}}, "ground_state": {"method": "r²SCAN+U", "program": "our DFT code", "energy_above_hull_meV_per_atom": 18, "magnetic_order": "antiferromagnetic"}, "notes_on_the_results": {"notes": ["The remaining notes are on the crystal's structure and ground state.", "The electrons with a U may settle in several states, and this is the lowest that a search found in this cell."]}, "run_times": {"this_property": ["Our DFT code, r²SCAN+U single point with density of states (32 atoms, 60 k-points, 540-point k-mesh for the density of states, spin-polarised): 4.5 min on 16 vCPUs (AMD EPYC)."]}}